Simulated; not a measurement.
{"film": "amorphous In–Ga–Zn oxide (In:Ga:Zn = 4:1:1)", "defect": "an oxygen vacancy", "method": "Plane-wave PAW DFT in VASP 6.6.1, with the potentials In_d, Ga_d_GW, Zn, O and H, at 450 eV, in a periodic amorphous cell of about 72 metal atoms, made self-consistent at the one k-point (¼, ¼, ¼). Each run begins with a rough one in PBEsol, which in a charged cell gives a BRMIX warning, as it starts from neutral atoms. Every run is a single point at a structure that r²SCAN relaxed in our DFT code, in a cell that a learned potential had quenched. A defect's structure is a minimum from a search about one site. It needn't be the lowest there, nor its charge the stable one. The cell has one defect for about 100 O, and a uniform background cancels any charge. Its O are matched to the perfect film's by the least movement, which also names any vacant site, and a distance from the defect is from the nearest of that site and its H. r²SCAN and LAK are meta-GGAs, and HSE06 is a screened hybrid. A quadrupole coupling, as NMR sees it, is C_Q = eQV_zz/h, where V_zz is the largest principal value in size of the electric field gradient at the nucleus, with the atoms at rest and no spin. η is that tensor's asymmetry, from 0 to 1, and near 1 the sign of C_Q means little. Q is 2.85783 for ²H, −25.58 for ¹⁷O, 772 for ¹¹⁵In, 107 for ⁷¹Ga and 122 for ⁶⁷Zn, in mb (Pyykkö, Mol. Phys. 116, 1328, 2018), the last good to 8%. The cores are frozen, so their polarisation is left out. The atoms described are any H, any hydroxyl's O, the nearest metal to any H on metal and, where electrons are trapped, the nearby metal or pair of metals whose spheres gain most s electrons in r²SCAN. Beside an H, those must also match the metals that hold the electrons in our DFT code. If that leaves no O or no metal, the most changed one is added, which is that within 4 Å whose 1s level the defect moves most, up or down. In, Ga and Zn count as bonded to O within 2.65, 2.35 and 2.5 Å, and to H within 2.45, 2.2 and 2.25, and H to O within 1.3.", "film's_making": "The film is modelled by 7 cubic, periodic and stoichiometric cells of 174 atoms, with no surface and no hydrogen of their own. A learned potential cooled each from a melt, at 10 K/ps from 1,900 to 700 K, at no pressure. 1 more of this film's cells was dropped for beginning to crystallise. r²SCAN relaxed the cells to zero pressure, though a cube keeps a shear stress of about 1 GPa, and aged them: it put a vacancy (neutral, and +2) or a proton at each O, or a hydride beside each metal atom, relaxed, undid that and relaxed again, and kept any form that was over 0.04 eV lower with no O–O or metal–metal bond. A wider search can still find lower ones. A sputtered or ALD film isn't made so, and its structure may differ.", "known_errors": "Against PySCF's r²SCAN with all electrons in 11 small molecules, the gradients at In, Ga and Zn were on average 10 to 12% too small with the usual potentials, and 2 to 4% with semicore ones, which free the next s and p shells. With either they were about 4% too small at O, and 3% too large at H. In four cells of amorphous InGaZnO₄, semicore potentials raised In's by 10%, Ga's by 9% and Zn's by 4%. No value here is corrected for that. In five defects' cells with the usual potentials, a cutoff of 600 eV or four k-points moved an element's in r²SCAN by under 1% on average. No larger cell was tried, and no second code has repeated a film.", "lab_check": "Against seven measured couplings of Zn, Ga and O in crystalline oxides and hydroxides, r²SCAN's median miss was 20%, which misses our bar of 15%, LAK's 20% and HSE06's 18%. r²SCAN's were 20 to 26% too small at three Ga, 43% at the one Zn, and up to 17% too large at three O. With semicore potentials, which we tried afterwards, its median miss was 18%. We found none at In or H, or in a film.", "series": "Quadrupole couplings: oxygen vacancies in amorphous In–Ga–Zn oxide (In:Ga:Zn = 4:1:1)", "cell": {"name": "cell 7, site 169", "atoms_with_no_defect": "In48 Ga12 Zn12 O102", "side_Å": 13.24, "film's_density_g/cm³": 6.37}, "charge": "+2", "metals_about_the_vacant_site_in_the_perfect_film": "In4", "atoms_within_4_Å_of_the_defect_or_described_below,_by_their_numbers_in_this_cell,_xyz_in_Å": "the vacant site: 0.00 0.00 0.00; In 1: 0.37 1.94 0.98; O 167: 1.85 0.54 1.35; In 10: -1.81 -0.70 1.56; In 25: -0.62 1.31 -2.05; O 172: 1.06 -1.90 -1.29; O 129: -1.41 2.18 -0.20; In 33: 2.46 -0.94 -0.07; O 100: -1.83 -0.39 -1.91; O 132: -0.79 0.92 2.42; In 32: -1.10 -2.44 -1.50; O 149: 0.95 2.83 -0.87; O 85: -1.89 -2.47 0.51; O 84: 1.11 0.70 -2.92; O 120: 0.13 -1.78 2.68; In 45: 1.13 0.21 3.41; O 83: -3.53 0.39 0.81; Ga 50: 1.25 -3.10 2.03; O 92: 2.81 -2.49 1.27; In 14: 1.44 -1.26 -3.49; O 151: 3.91 0.27 -0.75", "about_this_form": ["The perfect film here is a lower form of the cell, to which the search for this defect led."], "nuclei": [{"nucleus": "¹⁷O of atom 167", "is": "the most changed O within 4 Å", "neighbours_(and_how_many_O_each_metal_has)": "In at 2.07 Å (5 O), In at 2.14 Å (4 O), In at 2.20 Å (6 O)", "from_the_defect_Å": 2.36, "in_the_perfect_film": "In at 2.14 Å (6 O), In at 2.18 Å (6 O), In at 2.24 Å (5 O), In at 2.40 Å (5 O)", "moved_from_there_Å": 0.47, "in_the_perfect_film_in_r²SCAN": {"C_Q_MHz": 2.22, "η": 0.94}, "C_Q_MHz": {"r²SCAN": 3.58, "LAK": 3.3, "HSE06": 3.82}, "η": {"r²SCAN": 0.55, "LAK": 0.51, "HSE06": 0.58}}, {"nucleus": "¹¹⁵In of atom 1", "is": "the most changed metal within 4 Å", "neighbours": "O at 2.07, 2.09, 2.11, 2.14 and 2.15 Å; nearest metal In at 2.96 Å", "from_the_defect_Å": 2.2, "in_the_perfect_film": "O at 2.11, 2.14, 2.15, 2.15, 2.18 and 2.23 Å; nearest metal In at 3.00 Å", "moved_from_there_Å": 0.04, "in_the_perfect_film_in_r²SCAN": {"C_Q_MHz": -83, "η": 0.82}, "C_Q_MHz": {"r²SCAN": 177, "LAK": 176, "HSE06": 186}, "η": {"r²SCAN": 0.78, "LAK": 0.76, "HSE06": 0.8}}], "other_atoms_within_4_Å": {"columns": "the atom (and its neighbours), its distance from the defect in Å, C_Q in MHz in the perfect film in r²SCAN, the same here in r²SCAN, LAK and HSE06, and η here in r²SCAN", "rows": ["In 10 (5 O, was 6 O) 2.49 154 -263 -260 -280 0.37", "In 25 (5 O, was 6 O) 2.51 90 195 194 206 0.42", "O 172 (In3Zn) 2.53 -2.64 -3.57 -3.34 -3.81 0.18", "O 129 (In4) 2.60 -2.22 -2.39 -2.28 -2.51 0.53", "In 33 (4 O, was 5 O) 2.64 -172 -278 -274 -298 0.56", "O 100 (In3Zn) 2.67 -1.54 -2.16 -1.94 -2.36 0.49", "O 132 (In4) 2.71 -2.38 3.06 2.93 3.16 0.24", "In 32 (6 O) 3.07 -201 -154 -153 -163 0.65", "O 149 (In4) 3.11 2.63 2.55 2.35 2.72 0.67", "O 85 (In3) 3.15 2.78 4.21 4.01 4.37 0.35", "O 84 (In3) 3.20 4.12 4.13 3.71 4.47 0.89", "O 120 (In3Ga) 3.22 2.92 -2.98 -2.76 -3.13 0.82", "In 45 (6 O) 3.60 185 -141 -139 -148 0.91", "O 83 (In3Zn) 3.64 -2.58 -2.58 -2.50 -2.73 0.86", "Ga 50 (4 O) 3.91 10.8 -8.5 -8.5 -8.9 0.62", "O 92 (In2Ga) 3.97 5.44 5.45 5.06 5.74 0.15", "In 14 (6 O) 3.98 -258 -289 -288 -305 0.80", "O 151 (In2Zn) 3.99 5.35 5.77 5.32 6.04 0.40"]}, "run_times": ["r²SCAN ground state, with core levels and field gradients, in VASP, 2 runs (173 to 174 atoms): 531 to 835 s each on 16 vCPUs (AMD EPYC, Intel Xeon).", "LAK ground state, with core levels and field gradients, in VASP (173 atoms): 521 s on 16 vCPUs (AMD EPYC).", "HSE06 ground state, with core levels and field gradients, in VASP (173 atoms): 3,397 s on 16 vCPUs (AMD EPYC)."]}